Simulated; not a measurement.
{"series": "The asymmetric 12.7° tilt boundary about [110], (-6 6 7)/(-7 7 5) in cubic conductors", "what_changes": "the conductor", "about": "These values are gathered from the members' own records, and the series may have further members that aren't given here. A pair of members is compared in the methods that have both. The methods disagree on it if two put it in opposite orders, each by more than any stated margin, and it's otherwise too close to tell if one is within that margin. Signs are counted likewise. A percentage is null where the mean size is within the margin. Agreement between methods doesn't show that they're right.", "quantities": [{"quantity": "the specific resistance at 300 K, in fΩ m²", "methods_and_checks": [{"for": ["Cu (fcc)", "Mo (bcc)"], "about": "Plane-wave DFT, of one flat boundary in a small repeat, which r²SCAN relaxed from learned potentials' proposals. A resistance is from the Landauer transmission, and leaves out the perfect crystals' ballistic one. This method missed its lab check. As a share of what measured polycrystals show for each boundary crossed, which is itself uncertain by up to twofold, the median resistance of three to five clean general boundaries was about 110% in Al, 30% in Cu and 30% in Ni. Against less certain measurements it was about 110% in Ag, 50% in Au and 90% in Mo. In Zn the search gave too few boundaries to compare. Earlier studies by this method missed too, as real boundaries in bulk metals resisted more than the calculated ones. These energies haven't been compared with measurements."}, {"for": ["NiAl (CsCl type)", "RuAl (CsCl type)"], "about": "Plane-wave DFT, of one flat boundary in a small repeat, which r²SCAN relaxed from learned potentials' proposals. A resistance is from the Landauer transmission, and leaves out the perfect crystals' ballistic one. We found no usable measurement of the resistance of a boundary or fault in such a compound. On elemental metals' clean boundaries this method missed its lab check, as in earlier studies, since real polycrystals resisted up to several times as much. These energies haven't been compared with measurements."}], "members": [{"member": "Cu (fcc)", "note": "A candidate that r²SCAN put 0.03 J/m² (5%) lower was set aside, since even a grain's middle had left the crystal's sites. That gain may come only from the cell's two boundaries meeting, but between thicker grains this one may spread further. Atoms in the middle between the two boundaries lie up to 0.3 Å from the crystal's sites, so the junction is strained where it meets the perfect crystals, and a longer cell may give other values. In r²SCAN and PBEsol: a crystal's potential in the slab strays from its bulk's by over 0.15 eV somewhere, so the slab may be too short.", "r²SCAN": 0.134, "PBEsol": 0.134, "LAK": 0.136}, {"member": "Mo (bcc)", "r²SCAN": 0.511, "PBEsol": 0.487, "LAK": 0.538}, {"member": "NiAl (CsCl type)", "note": "In r²SCAN another form, within 0.01 J/m² of this one, resists 14% less.", "r²SCAN": 0.376, "PBEsol": 0.362, "LAK": 0.4}, {"member": "RuAl (CsCl type)", "note": "In r²SCAN another form, within 0.03 J/m² of this one, resists 24% more. In r²SCAN, PBEsol and LAK: a crystal's potential in the slab strays from its bulk's by over 0.15 eV somewhere, so the slab may be too short.", "r²SCAN": 0.705, "PBEsol": 0.686, "LAK": 0.733}], "agreement": {"margin": 0.02, "all methods": {"on_each_member's_sign": {"agree": 4, "disagree": 0}, "on_each_pair's_order": {"agree": 6, "disagree": 0}}, "PBEsol against r²SCAN": {"on_each_member's_sign": {"agree": 4, "disagree": 0}, "on_each_pair's_order": {"agree": 6, "disagree": 0}, "mean_difference": -0.0142, "mean_absolute_difference_as_percent_of_the_mean_size": 3.3, "mean_absolute_difference_in_changes_between_members_as_percent_of_their_mean_size": 4.2}, "LAK against r²SCAN": {"on_each_member's_sign": {"agree": 4, "disagree": 0}, "on_each_pair's_order": {"agree": 6, "disagree": 0}, "mean_difference": 0.0203, "mean_absolute_difference_as_percent_of_the_mean_size": 4.7, "mean_absolute_difference_in_changes_between_members_as_percent_of_their_mean_size": 4.4}}}, {"quantity": "the energy, in J/m²", "methods_and_checks": [{"for": ["Cu (fcc)", "Mo (bcc)"], "about": "Plane-wave DFT, of one flat boundary in a small repeat, which r²SCAN relaxed from learned potentials' proposals. A resistance is from the Landauer transmission, and leaves out the perfect crystals' ballistic one. This method missed its lab check. As a share of what measured polycrystals show for each boundary crossed, which is itself uncertain by up to twofold, the median resistance of three to five clean general boundaries was about 110% in Al, 30% in Cu and 30% in Ni. Against less certain measurements it was about 110% in Ag, 50% in Au and 90% in Mo. In Zn the search gave too few boundaries to compare. Earlier studies by this method missed too, as real boundaries in bulk metals resisted more than the calculated ones. These energies haven't been compared with measurements."}, {"for": ["NiAl (CsCl type)", "RuAl (CsCl type)"], "about": "Plane-wave DFT, of one flat boundary in a small repeat, which r²SCAN relaxed from learned potentials' proposals. A resistance is from the Landauer transmission, and leaves out the perfect crystals' ballistic one. We found no usable measurement of the resistance of a boundary or fault in such a compound. On elemental metals' clean boundaries this method missed its lab check, as in earlier studies, since real polycrystals resisted up to several times as much. These energies haven't been compared with measurements."}], "members": [{"member": "Cu (fcc)", "note": "A candidate that r²SCAN put 0.03 J/m² (5%) lower was set aside, since even a grain's middle had left the crystal's sites. That gain may come only from the cell's two boundaries meeting, but between thicker grains this one may spread further. Atoms in the middle between the two boundaries lie up to 0.3 Å from the crystal's sites, so the junction is strained where it meets the perfect crystals, and a longer cell may give other values. In r²SCAN and PBEsol: a crystal's potential in the slab strays from its bulk's by over 0.15 eV somewhere, so the slab may be too short.", "r²SCAN": 0.61, "PBEsol": 0.63, "RPBE": 0.5}, {"member": "Mo (bcc)", "r²SCAN": 1.39, "PBEsol": 1.36, "RPBE": 1.25}, {"member": "NiAl (CsCl type)", "note": "In r²SCAN another form, within 0.01 J/m² of this one, resists 14% less.", "r²SCAN": 1.15, "PBEsol": 1.09, "RPBE": 0.96}, {"member": "RuAl (CsCl type)", "note": "In r²SCAN another form, within 0.03 J/m² of this one, resists 24% more. In r²SCAN, PBEsol and LAK: a crystal's potential in the slab strays from its bulk's by over 0.15 eV somewhere, so the slab may be too short.", "r²SCAN": 1.38, "PBEsol": 1.39, "RPBE": 1.25}], "agreement": {"margin": 0.03, "all methods": {"on_each_member's_sign": {"agree": 4, "disagree": 0}, "on_each_pair's_order": {"agree": 5, "disagree": 0, "too_close_to_tell": 1}}, "PBEsol against r²SCAN": {"on_each_member's_sign": {"agree": 4, "disagree": 0}, "on_each_pair's_order": {"agree": 5, "disagree": 0, "too_close_to_tell": 1}, "mean_difference": -0.015, "mean_absolute_difference_as_percent_of_the_mean_size": 2.6, "mean_absolute_difference_in_changes_between_members_as_percent_of_their_mean_size": 10.9}, "RPBE against r²SCAN": {"on_each_member's_sign": {"agree": 4, "disagree": 0}, "on_each_pair's_order": {"agree": 5, "disagree": 0, "too_close_to_tell": 1}, "mean_difference": -0.142, "mean_absolute_difference_as_percent_of_the_mean_size": 12.6, "mean_absolute_difference_in_changes_between_members_as_percent_of_their_mean_size": 9.7}}}]}